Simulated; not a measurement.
{"formula": "AgAu6Bi", "space_group": "P4/mmm", "property": "band gap", "method": {"name": "HSE06, without phonons or spin–orbit coupling, but for the values that name the coupling", "program": "dft", "known_error": "In our tests HSE06 closed several narrow gaps, of up to 0.3 eV, and an optical one of 0.75 eV. A zero can also be false where the real crystal has a lower symmetry."}, "structure": {"cell": {"a": 4.259, "c": 8.36}, "sites": [["Ag", "1a", 0, 0, 0], ["Au", "1c", 0.5, 0.5, 0], ["Au", "1d", 0.5, 0.5, 0.5], ["Au", "4i", 0, 0.5, 0.2335], ["Bi", "1b", 0, 0, 0.5]], "relaxed_in": "r²SCAN", "starting_structure": "a calculated one from the Alexandria database"}, "values": {"band_gap_eV": 0.0, "band_gap_with_spin_orbit_eV": 0.0}, "ground_state": {"method": "r²SCAN", "program": "dft", "energy_above_hull_meV_per_atom": 73, "band_gap_eV": 0.0, "band_gap_with_spin_orbit_eV": 0.0, "magnetic_order": "none"}, "notes_on_the_results": {"notes": ["When HSE06 is made self-consistent with spin–orbit coupling, there is still no gap.", "The remaining notes are on the crystal's structure and ground state.", "Spin–orbit coupling takes the ground state's density of states at the Fermi level from 0.30 to 0.37 per eV per atom."]}, "run_times": {"this_property": ["HSE06 single point with band energies (8 atoms, 128 k-points, bands at 8 k-points): 41 s on 16 vCPUs (Intel Xeon).", "r²SCAN+SOC single point with band energies (8 atoms, 192 k-points, with a search for the band edges over many further k-points): 26 s on 16 vCPUs (Intel Xeon).", "HSE06+SOC single point with band energies (8 atoms, 128 k-points, bands at 4 k-points): 3.7 min on 32 vCPUs (Intel Xeon).", "Together these used 2.3 vCPU-hours."]}}